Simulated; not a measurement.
{"fragment": "SiH2Cl", "formula": "SiH2Cl", "covered_by": "Si*, 14 in the cell, or 13.4 a nm²", "face": "δ-Ni₂Si(100)", "about": "Part of a network of reactions for the thermal atomic layer deposition of Ni2Si on itself. The slab was cut from the crystal at rev-vdW-DF2's lattice (a = 5.016, b = 3.715, c = 7.040 Å), and is 6.9 Å thick, with its lowest 44% of atoms held and Ni outermost. In rev-vdW-DF2 it had the lowest surface energy, by only 1 to 3%, of 57 endings of 9 low-index faces that aren't polar, each in its smallest cell, at chemical potentials midway between those of the film's equilibria with its two neighbouring solids. In rev-vdW-DF2's tests of this slab with Cl, CO and an adatom, a finer k-mesh than the energies' moved an energy of adsorption by up to 0.007 eV (0.5%), a wider cell (where the site was the same) by 0.009 eV (0.7%), and more held layers by 0.07 eV (5.0%), where the percentages are of those energies' mean size. The film is taken to be this form of the crystal, though it may grow in another, or be amorphous.", "method": "Plane-wave PAW DFT in our DFT code. rev-vdW-DF2 made the structures and vibrations, from starts that learned potentials proposed, and r²SCAN+rVV10, optB88-vdW and RPBE are single points on those structures. optB88-vdW is close kin to rev-vdW-DF2, so their agreement shows little. RPBE has no dispersion, so it binds large fragments too weakly, to the slab and to each other. A star marks what is adsorbed. Energies are electronic, with no zero-point energy unless they say so. PET-MAD ran with D3 dispersion. The slab is Ni48Si24, with its lowest 32 atoms held, in a cell of 1.05 nm² by 25 Å, with a dipole correction. Its k-mesh is 2×2 shifted for structures and 3×3 for energies, which are extrapolated from a Gaussian smearing of 0.2 eV. Each energy had a search for lower electronic states. rev-vdW-DF2's also tested for a magnet, and the other methods have spin only where it found one. In a bond or a structure the slab's atoms are marked (s) and the layer's (l), and z is from the slab's highest atom under the layer alone. Atoms count as bonded within 1.22 times the sum of their covalent radii plus 0.1 Å, and hollows of different stacking aren't told apart. Wavenumbers are with the slab held still, so by the reduced mass the stretch of a bond to one of its atoms is too low, by up to about half where that atom is much the lighter. The layer is held still too, so the stretch of a heavy atom's bond to one of its light atoms can be several times too low. The layer serves as the surface. Its atoms stay near their places in the lowest arrangement found in which all touch the slab, and none of the slab's moves by over about 1.8 Å. Each energy is taken against that layer alone. Whatever the equation names is added to the whole layer. Whether such a layer would form, or last at a process's temperature, isn't tested here.", "the_layer_alone_in_rev-vdW-DF2": {"copies_by_their_bonds": {"Si to 2 Ni": 4, "Si to 3 Ni and 2 Si": 4, "Si to 2 Ni and 1 Si": 2, "Si to 3 Ni and 1 Si": 2, "Si to 1 Ni": 2}, "contacts_of_bonding_length_between_copies": {"Si–Si": 18}}, "known_errors": ["Against 9 binding energies of H, O and small molecules on Ru, Rh and Ir, derived from measurements, the mean absolute error was 0.33 eV (29% of the mean size) in rev-vdW-DF2, 0.49 (43%) in r²SCAN+rVV10, 0.33 (29%) in optB88-vdW and 0.29 (25%) in RPBE. In rev-vdW-DF2, all of them were too strong. RPBE's error is mostly that of NH₃ and two alkanes, which it binds too weakly or not at all. In rev-vdW-DF2, 7 differences between them of over 0.2 eV (0.61 on average) were 25% off, and 100% had the right sign. So rev-vdW-DF2 missed our pass mark (0.2 eV and 25%, with differences under 50% off and 85% right in sign). Trends between faces are barely tested. No measured case had a halogen, a precursor or a large ligand, or was on Mo or a compound.", "That check is of clean faces. Among spectators only two values were checked, water's binding among O on Ru and CO's barrier to burning among O on Rh (with 0.44 of a layer, against the measured 0.5), and the mean absolute error was 0.18 eV (20% of the mean size) in rev-vdW-DF2, 0.33 (37%) in r²SCAN+rVV10, 0.18 (21%) in optB88-vdW and 0.27 (30%) in RPBE. These are too few for a pass.", "A lower arrangement may exist. A fragment that is no step's reactant has seldom had such a start.", "Of 161 random states and tops on covered faces, a search twice as long from another seed found one lower by over 0.1 eV for 29 (18%), by 1.12 eV at most, and only a higher one for 25. It found one for 1 of the 2 that had none.", "In 14 random cases with no spin in the narrower cells, VASP's r²SCAN+rVV10 gave the saddles' heights over their two ends within 0.008 eV of this program's on average (1.0% of their mean size), and 0.04 eV at worst."], "search": "The learned potential PET-MAD relaxed 40 starts, and then 16 changes to the lowest. Another learned potential relaxed the lowest again, with more starts. DFT relaxed 3 of the proposed structures.", "reaction": "SiH4(g) + HCl(g) → SiH2Cl* + 1.5 H2(g)", "its_energy_eV": {"covered": {"rev-vdW-DF2": -1.79, "r²SCAN+rVV10": -2.06, "optB88-vdW": -1.81, "RPBE": -1.18, "range": "0.88 eV, 51% of their mean size (0.27 eV without RPBE)", "signs": "agree"}, "clean": {"rev-vdW-DF2": -2.7, "r²SCAN+rVV10": -3.06, "optB88-vdW": -2.51, "RPBE": -1.93}}, "rise_from_the_clean_face_eV": {"rev-vdW-DF2": 0.91, "r²SCAN+rVV10": 1.0, "optB88-vdW": 0.7, "RPBE": 0.76, "range": "0.30 eV, 36% of their mean size (0.30 eV without RPBE)", "signs": "agree"}, "in_rev-vdW-DF2": {"bonded": "Si to 1 Si", "bonded_on_the_clean_face": "Si to 3 Ni and 1 Si; H to 1 Ni (×2)", "bonds_to_the_slab_Å": {"Si1–Si(l)": [2.35]}, "own_bonds_Å": {"Si1–H2": 1.49, "Si1–H3": 1.49, "Si1–Cl4": 2.09}, "bader_charge_e": -0.06, "bader_charges_e": {"Si1": 1.97, "H2": -0.64, "H3": -0.63, "Cl4": -0.76}, "work_function_eV": {"the_layer_alone": 4.92, "with_it": 4.77}, "wavenumbers_cm-1": "31 46 96 108 289 452 489 644 758 898 2140 2158", "structure_Å": "Si1 0.00 0.00 3.63; H2 -1.34 0.58 3.95; H3 0.38 -0.99 4.68; Cl4 1.40 1.55 3.74; Si(l) 0.19 -0.97 1.50"}, "doubts": ["Some of these results are doubtful; see the notes after them."], "notes_on_the_results": {"doubts": ["SiH2Cl* moves an atom of the slab or the layer by 0.82 Å, so it doesn't simply lie on the face as that was cut."]}, "run_times": ["a search for a fragment's layers with the learned potential PET-MAD (97 atoms): 3,870 s on 16 vCPUs (AMD EPYC).", "anneals by molecular dynamics, and relaxations with a learned potential, and not DFT (86 atoms): 100 s on one shared H100.", "relaxations with a learned potential, and not DFT, 2 runs (86 to 90 atoms): 1 to 18 s each on one shared H100.", "rev-vdW-DF2 relaxation of a slab in our DFT code, 8 runs (86 to 90 atoms): 56 to 547 s each on 16 vCPUs (AMD EPYC, Intel Xeon).", "rev-vdW-DF2 single point on a slab in our DFT code, with a search for lower electronic states, 4 runs (86 to 90 atoms): 45 to 583 s each on 16 vCPUs (AMD EPYC, Intel Xeon).", "a search for a fragment's poses with the learned potential PET-MAD (90 atoms): 246 s on 16 vCPUs (AMD EPYC).", "r²SCAN+rVV10 single point on a slab in our DFT code, with a search for lower electronic states, 2 runs (86 to 90 atoms): 115 to 156 s each on 16 vCPUs (AMD EPYC).", "optB88-vdW single point on a slab in our DFT code, with a search for lower electronic states, 2 runs (86 to 90 atoms): 66 to 99 s each on 16 vCPUs (Intel Xeon).", "RPBE single point on a slab in our DFT code, with a search for lower electronic states, 2 runs (86 to 90 atoms): 57 to 58 s each on 16 vCPUs (AMD EPYC, Intel Xeon).", "rev-vdW-DF2 force constants of an adsorbate by finite differences in our DFT code (90 atoms): 493 s on 16 vCPUs (Intel Xeon)."]}